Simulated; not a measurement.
{"formula": "K2NpPu2S6", "space_group": "C2/m", "property": "effective masses", "method": {"name": "r²SCAN+rVV10 without spin–orbit coupling or phonons, as the bare bands' conductivity masses, averaged over each edge's carriers at 300 K", "program": "The DFT code and BoltzTraP2 26.3.1"}, "notes": ["A carrier's mass is the harmonic mean over directions.", "The distance to the next band is the least at one k-point, among the states within 0.1 eV of the edge.", "The moments are held in their order, which a real crystal may have lost at 300 K. Another order, even of nearly the same energy, can halve or double a heavy mass.", "Values are capped at 50 mₑ. A heavier mass is only rough, and the interpolation's noise can make it far too light.", "In reality an actinide's 5f bands are much changed by spin–orbit coupling and by correlation, which are left out, so the figures for any edge that is made of them are only a rough guide.", "The remaining notes are on the crystal's structure and ground state.", "A partly filled 5f shell has several states in r²SCAN, and a calculation can end in one that is up to 0.1 eV per atom above the lowest, with another gap and another ranking of the magnetic orders.", "The ground state's moments on neptunium and plutonium are the spins alone, without the orbital moments that spin–orbit coupling brings. The real moments on neptunium and plutonium, and their order, may be quite different, or they may vanish.", "r²SCAN puts the filled 5f levels of neptunium and plutonium too high and the empty ones too low, so the real gap may be much wider than r²SCAN's.", "The ground state's two gaps alone don't show whether spin–orbit coupling has inverted the bands.", "With spin–orbit coupling a gap in r²SCAN+rVV10 is usually too narrow, unless the bands are inverted, so it needn't be nearer the real one than the gap without.", "r²SCAN+rVV10 can choose the wrong magnetic order, or give one to a crystal that really has none."], "caution": "Some of these results are doubtful; see the notes after them.", "structure": {"cell": {"a": 7.058, "b": 12.266, "c": 7.684, "beta": 108}, "sites": [["K", "4g", 0, 0.1691, 0], ["Np", "2c", 0, 0, 0.5], ["Pu", "4h", 0, 0.3346, 0.5], ["S", "4i", 0.256, 0, 0.3], ["S", "8j", 0.2277, 0.1639, 0.6979]], "relaxed_in": "r²SCAN+rVV10", "starting_structure": "a calculated one from the Alexandria database"}, "values": {"electron_mass_mₑ": 6.8, "electron_masses_by_direction_mₑ": {"along a": 4.1, "along b": 5.2, "normal to the ab plane": "over 50"}, "electron_density_of_states_mass_mₑ": 7.4, "effective_density_of_conduction_states_at_300_K_per_cm3": 5.1e+20, "distance_to_the_next_conduction_band_of_its_spin_eV": 0.04, "hole_mass_mₑ": 47, "hole_masses_by_direction_mₑ": {"along b": 31, "along a": 33, "normal to the ab plane": "over 50"}, "hole_density_of_states_mass_mₑ": 19, "effective_density_of_valence_states_at_300_K_per_cm3": 2e+21, "distance_to_the_next_valence_band_of_its_spin_eV": 0.03}, "ground_state": {"method": "r²SCAN+rVV10", "program": "dft", "energy_above_hull_meV_per_atom": 20, "magnetic_order": "antiferromagnetic"}, "notes_on_the_results": {"notes": ["Electrons: 4.06 mₑ along a, 5.17 along b and over 2300 normal to the ab plane, with a harmonic mean of 6.81. Their density-of-states mass, with all bands and valleys, is 7.42 mₑ. At the edge's own wavevector, the next band of its spin lies 0.19 eV higher. Among the states within 0.1 eV of the edge, that vertical distance falls to about 0.04 eV.", "Holes: 30.8 mₑ along b, 32.6 along a and over 16000 normal to the ab plane, with a harmonic mean of 47.5. Their density-of-states mass, with all bands and valleys, is 18.6 mₑ. At the edge's own wavevector, the next band of its spin lies 0.11 eV lower. Among the states within 0.1 eV of the edge, that vertical distance falls to about 0.03 eV.", "HSE06 puts a band edge in another valley, so the masses may differ from these.", "The gap of these bands, 0.58 eV, is well under HSE06's, 1.91, so their edges may be other states than the real ones, or have other shapes.", "The magnetic cell is twice as large as the crystal's primitive cell. That folds the bands, so the next band can be the same one, brought from another wavevector."], "on_the_method": {"known_error": "We have no test on magnets or on bands as narrow as its electrons' and holes', whose masses depend strongly on the functional, and whose real carriers often hop as small polarons."}}, "run_times": {"this_property": ["r²SCAN+rVV10 single point with band energies, 6 runs (22 atoms, 75 k-points, spin-polarised): from 5.3 min (bands at 1 k-point) to 17 min (bands at 320 k-points) on 16 vCPUs, summing to 57 min.", "BoltzTraP2, band interpolation and Boltzmann transport (22 atoms, 24 bands, 365 irreducible k-points): 8 s on 4 vCPUs (AMD EPYC).", "Together these used 15 vCPU-hours."]}}